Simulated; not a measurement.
{"formula": "Cr3Ge", "space_group": "Pm-3n", "property": "shifts of the vibrations at Γ with pressure", "method": {"name": "harmonic modes at Γ, from force constants by displacements in r²SCAN, in cells with 2% less and more volume, with the shape and atoms relaxed, in the same magnetic order", "program": "The DFT code, with our own scripts for the modes and their slopes", "known_error": "In our only test on a metal, Sb, the slope was nearly twice the measured one, while in 14 insulators without moments, half of 62 measured slopes, all under 10 cm⁻¹ per GPa, were met within 0.4."}, "notes": ["A Grüneisen parameter is −d ln ν/d ln V, and a slope is that times the frequency over the bulk modulus, both at zero pressure and 0 K.", "In our tests, two codes' Grüneisen parameters differed by up to 0.15 for lines above 170 cm⁻¹, and mostly by up to 0.4 for those from 90 to 150, and none under 90 was compared. For a line near 90 cm⁻¹ that pressure softens fast, they were −5.9 and −4.4.", "The magnetic order lowers the symmetry, and so splits some lines. Their means are given.", "The k-points can move a metal's low modes far: in our tests a denser mesh raised one by half in one metal, and made a large imaginary one real in another.", "The remaining notes are on the crystal's structure and ground state.", "r²SCAN puts the magnetic metals Cr, Fe and Co too low in energy beside many of their compounds, so one that has been made can seem unstable, most of all where that element is among its competing phases.", "r²SCAN can give a metal moments that are too large, or that the real one lacks, and can choose the wrong order."], "caution": "Some of these results are doubtful; see the notes after them.", "values": {"highest_mode_slope_cm-1_per_GPa": 8.6, "highest_mode_gruneisen_parameter": 2.13, "least_gruneisen_parameter_of_modes_from_50_cm-1": 1.29, "modes": [{"frequency_cm-1": 146, "symmetry": "T2u", "allowed_in": "neither Raman nor infrared", "gruneisen_parameter": 1.7, "slope_cm-1_per_GPa": 3.6, "kinetic_energy_and_motion": "Ge 61%, Cr 39%"}, {"frequency_cm-1": 201, "symmetry": "T1u", "allowed_in": "infrared", "gruneisen_parameter": 1.29, "slope_cm-1_per_GPa": 3.7, "kinetic_energy_and_motion": "Cr 89%"}, {"frequency_cm-1": 233, "symmetry": "T2g", "allowed_in": "Raman", "gruneisen_parameter": 3.06, "slope_cm-1_per_GPa": 10.2, "kinetic_energy_and_motion": "Cr 100%"}, {"frequency_cm-1": 240, "symmetry": "T1g", "allowed_in": "neither Raman nor infrared", "gruneisen_parameter": 2.38, "slope_cm-1_per_GPa": 8.2, "kinetic_energy_and_motion": "Cr 100%"}, {"frequency_cm-1": 251, "symmetry": "T1u", "allowed_in": "infrared", "gruneisen_parameter": 2.04, "slope_cm-1_per_GPa": 7.3, "kinetic_energy_and_motion": "Ge 57%, Cr 43%; stretches Cr–Ge"}, {"frequency_cm-1": 256, "symmetry": "A2g", "allowed_in": "neither Raman nor infrared", "gruneisen_parameter": 1.63, "slope_cm-1_per_GPa": 6.0, "kinetic_energy_and_motion": "Cr 100%"}, {"frequency_cm-1": 269, "symmetry": "Eg", "allowed_in": "Raman", "gruneisen_parameter": 1.3, "slope_cm-1_per_GPa": 5.0, "kinetic_energy_and_motion": "Cr 100%"}, {"frequency_cm-1": 281, "symmetry": "T2u", "allowed_in": "neither Raman nor infrared", "gruneisen_parameter": 2.13, "slope_cm-1_per_GPa": 8.6, "kinetic_energy_and_motion": "Cr 61%, Ge 39%; stretches Cr–Ge"}], "bulk_modulus_GPa": 70}, "structure": {"cell": {"a": 4.676}, "sites": [["Cr", "6c", 0.25, 0, 0.5], ["Ge", "2a", 0, 0, 0]], "relaxed_in": "r²SCAN", "starting_structure": "a calculated one from the Materials Project"}, "ground_state": {"method": "r²SCAN", "program": "dft", "energy_above_hull_meV_per_atom": 37, "magnetic_order": "antiferromagnetic"}, "notes_on_the_results": {"notes": ["If it's really a metal, free electrons largely hide the infrared lines.", "A separate calculation of its harmonic spectrum, by frozen waves, found no imaginary mode at its own wavevectors.", "The remaining notes are on the crystal's structure and ground state.", "In its magnetic order, a distortion strains the crystal by up to 0.8% and shifts atoms by up to 0.01 Å, which is averaged out in the structure that is given."]}, "run_times": {"this_property": ["r²SCAN relaxation in a fixed cell, 7 runs (8 atoms, 864 k-points, spin-polarised): from 14 s to 40 s (both of those: 1 step) on 16 vCPUs, summing to 2.9 min.", "r²SCAN finite-difference Γ-point phonons with their ground state, 3 runs (8 atoms, 864 k-points, spin-polarised): 8.9 to 11 min each on 16 vCPUs (AMD EPYC), summing to 30 min.", "Together these used 8.7 vCPU-hours."]}}